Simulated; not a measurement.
{"fragment": "CH3", "formula": "CH3", "covered_by": "CH2CHCHCH2*, 2 in the cell, or 1.8 a nm²", "face": "Mo(110)", "about": "Part of a network of reactions for the thermal atomic layer deposition of Mo on itself. The slab was cut from the crystal at rev-vdW-DF2's lattice (a = 3.149 Å), and is 6.7 Å thick, with its lowest 50% of atoms held. In rev-vdW-DF2's tests of this slab with Cl, CO and an adatom, a finer k-mesh than the energies' moved an energy of adsorption by up to 0.03 eV (1.5%), a wider cell (where the site was the same) by 0.02 eV (0.8%), and more held layers by 0.02 eV (0.9%), where the percentages are of those energies' mean size. ", "method": "Plane-wave PAW DFT in our DFT code. rev-vdW-DF2 made the structures and vibrations, from starts that learned potentials proposed, and r²SCAN+rVV10, optB88-vdW and RPBE are single points on those structures. optB88-vdW is close kin to rev-vdW-DF2, so their agreement shows little. RPBE has no dispersion, so it binds large fragments too weakly, to the slab and to each other. A star marks what is adsorbed. Energies are electronic, with no zero-point energy unless they say so. PET-MAD ran with D3 dispersion. The slab is Mo64, with its lowest 32 atoms held, in a cell of 1.12 nm² by 22.5 Å, with a dipole correction. Its k-mesh is 2×2 shifted for structures and 3×3 for energies, which are extrapolated from a Gaussian smearing of 0.2 eV. Each energy had a search for lower electronic states. rev-vdW-DF2's also tested for a magnet, and the other methods have spin only where it found one. In a bond or a structure the slab's atoms are marked (s) and the layer's (l), and z is from the slab's highest atom under the layer alone. Atoms count as bonded within 1.22 times the sum of their covalent radii plus 0.1 Å, and hollows of different stacking aren't told apart. Wavenumbers are with the slab held still, so by the reduced mass the stretch of a bond to one of its atoms is too low, by up to about half where that atom is much the lighter. The layer is held still too, so the stretch of a heavy atom's bond to one of its light atoms can be several times too low. The layer's copies are spectators, and whatever the equation names is added to them. Every structure has that same count, which stay whole on the slab but are arranged anew, and its energy is taken against the layer alone, as its own search arranged it, which needn't be the lowest way. What is added can squeeze the spectators into the rest of a small cell, which can cost more than on a wide face at this coverage. Only a metal atom that is added, bare or in a complex, may bond to spectators, and not if one of its ligands is their like. Any other bond to one counts as another species, and so as another step. Whether such a layer would form, or last at a process's temperature, isn't tested here.", "the_layer_alone_in_rev-vdW-DF2": {"copies_by_their_bonds": {"C to 2 Mo (×4); H to 1 Mo": 1, "C to 1 Mo; C to 2 Mo (×2); C to 3 Mo; H to 1 Mo (×2)": 1}}, "known_errors": ["Against 9 binding energies of H, O and small molecules on Ru, Rh and Ir, derived from measurements, the mean absolute error was 0.33 eV (29% of the mean size) in rev-vdW-DF2, 0.49 (43%) in r²SCAN+rVV10, 0.33 (29%) in optB88-vdW and 0.29 (25%) in RPBE. In rev-vdW-DF2, all of them were too strong. RPBE's error is mostly that of NH₃ and two alkanes, which it binds too weakly or not at all. In rev-vdW-DF2, 7 differences between them of over 0.2 eV (0.61 on average) were 25% off, and 100% had the right sign. So rev-vdW-DF2 missed our pass mark (0.2 eV and 25%, with differences under 50% off and 85% right in sign). Trends between faces are barely tested. No measured case had a halogen, a precursor or a large ligand, or was on Mo or a compound.", "That check is of clean faces. Among spectators only two values were checked, water's binding among O on Ru and CO's barrier to burning among O on Rh (with 0.44 of a layer, against the measured 0.5), and the mean absolute error was 0.18 eV (20% of the mean size) in rev-vdW-DF2, 0.33 (37%) in r²SCAN+rVV10, 0.18 (21%) in optB88-vdW and 0.27 (30%) in RPBE. These are too few for a pass.", "A lower arrangement may exist. A fragment that is no step's reactant has seldom had such a start.", "Of 161 random states and tops on covered faces, a search twice as long from another seed found one lower by over 0.1 eV for 29 (18%), by 1.12 eV at most, and only a higher one for 25. It found one for 1 of the 2 that had none.", "In 14 random cases with no spin in the narrower cells, VASP's r²SCAN+rVV10 gave the saddles' heights over their two ends within 0.008 eV of this program's on average (1.0% of their mean size), and 0.04 eV at worst."], "search": "The learned potential PET-MAD relaxed 72 starts, and then 32 changes to the lowest. Some were set aside, as a spectator broke up (5 starts); it bonded to a spectator (4 starts). Another learned potential relaxed the lowest again. DFT relaxed 4 of the proposed structures.", "reaction": "CH3(g) → CH3*", "its_energy_eV": {"covered": {"rev-vdW-DF2": -2.62, "r²SCAN+rVV10": -2.59, "optB88-vdW": -2.52, "RPBE": -1.94, "range": "0.68 eV, 28% of their mean size (0.10 eV without RPBE)", "signs": "agree"}, "clean": {"rev-vdW-DF2": -2.68, "r²SCAN+rVV10": -2.65, "optB88-vdW": -2.58, "RPBE": -2.04}}, "rise_from_the_clean_face_eV": {"rev-vdW-DF2": 0.06, "r²SCAN+rVV10": 0.06, "optB88-vdW": 0.06, "RPBE": 0.1, "range": "0.04 eV, of values near zero (0.00 eV without RPBE)", "signs": "agree"}, "in_rev-vdW-DF2": {"bonded": "C to 3 Mo", "bonded_on_the_clean_face": "C to 3 Mo", "bonds_to_the_slab_Å": {"C1–Mo(s)": [2.29, 2.44, 2.45]}, "own_bonds_Å": {"C1–H2": 1.13, "C1–H3": 1.12, "C1–H4": 1.13}, "bader_charge_e": -0.54, "bader_charges_e": {"C1": -0.53, "H2": -0.02, "H3": 0.02, "H4": -0.02}, "work_function_eV": {"the_layer_alone": 3.87, "with_it": 3.71}, "wavenumbers_cm-1": "222 229 370 407 438 584 1211 1253 1316 2630 2669 2820", "to_the_nearest_spectators_Å": ["H3–H(l) 2.96", "H3–H(l) 3.37"], "structure_Å": "C1 0.00 0.00 1.64; H2 0.98 0.40 2.03; H3 -0.78 0.53 2.24; H4 -0.03 -1.07 2.00; Mo(s) -1.20 0.85 -0.11; Mo(s) -0.24 -1.71 -0.10; Mo(s) 1.50 0.83 -0.10; H(l) -3.63 1.07 2.83; H(l) -2.25 3.54 1.93"}, "run_times": ["a search for a fragment's layers with the learned potential PET-MAD (114 atoms): 840 s on 16 vCPUs (AMD EPYC).", "anneals by molecular dynamics, and relaxations with a learned potential, and not DFT (84 atoms): 120 s on one shared H100.", "relaxations with a learned potential, and not DFT, 2 runs (84 to 88 atoms): 1 to 2 s each on one shared H100.", "rev-vdW-DF2 relaxation of a slab in our DFT code, 8 runs (84 to 88 atoms): 73 to 144 s each on 16 vCPUs (AMD EPYC, Intel Xeon).", "rev-vdW-DF2 single point on a slab in our DFT code, with a search for lower electronic states, 4 runs (84 to 88 atoms): 33 to 595 s each on 16 vCPUs (AMD EPYC, Intel Xeon).", "a search for a fragment's poses with the learned potential PET-MAD (68 atoms): 51 s on 16 vCPUs (AMD EPYC).", "a search for a fragment's poses among spectators with the learned potential PET-MAD (88 atoms): 197 s on 16 vCPUs (Intel Xeon).", "r²SCAN+rVV10 single point on a slab in our DFT code, with a search for lower electronic states, 2 runs (84 to 88 atoms): 150 to 206 s each on 16 vCPUs (AMD EPYC).", "optB88-vdW single point on a slab in our DFT code, with a search for lower electronic states, 2 runs (84 to 88 atoms): 69 to 70 s each on 16 vCPUs (AMD EPYC, Intel Xeon).", "RPBE single point on a slab in our DFT code, with a search for lower electronic states, 2 runs (84 to 88 atoms): 57 to 101 s each on 16 vCPUs (AMD EPYC, Intel Xeon).", "rev-vdW-DF2 force constants of an adsorbate by finite differences in our DFT code (88 atoms): 822 s on 16 vCPUs (Intel Xeon)."]}